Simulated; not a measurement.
{"formula": "CeRu4P12", "space_group": "Im-3", "property": "relaxed structure and ground state", "method": {"name": "LAK", "program": "VASP 6.6.1", "in_general": "The crystal is relaxed with density functional theory in VASP, a plane-wave PAW code, using LAK, a meta-GGA functional, with spin. DFT starts from a learned potential's guess (PET-MAD or PET-OMat) where that lies near the starting structure, and from the starting structure too where the guess goes far. A few collinear magnetic orders are tried wherever a moment survives, and the relaxation keeps the starting symmetry unless such an order lowers it. All this is at 0 K, for perfectly ordered crystals, without zero-point energy, spin–orbit coupling, a Hubbard U or long-range dispersion forces. VASP gives the energies, forces and stresses, and our own optimiser moves the atoms and the cell, with the stress corrected for the finite cutoff."}, "notes": ["Ce's 4f electrons are in the valence. Functionals often place such levels poorly, and we haven't tested LAK on them."], "structure": {"cell": {"a": 8.116}, "sites": [["Ce", "2a", 0, 0, 0], ["Ru", "8c", 0.25, 0.25, 0.25], ["P", "24g", 0, 0.1412, 0.3582]], "relaxed_in": "LAK", "starting_structure": "a calculated one from the Materials Project", "before_relaxation": {"space_group": "Im-3", "cell": {"a": 8.055}, "sites": [["Ce", "2a", 0, 0, 0], ["Ru", "8c", 0.25, 0.25, 0.25], ["P", "24g", 0, 0.1433, 0.3565]]}}, "values": {"volume_Å3_per_atom": 15.72, "density_g_per_cm3": 5.69, "formation_energy_eV_per_atom": -0.668, "band_gap_eV": 0.45, "least_direct_gap_eV": 0.45, "magnetic_order": "none"}, "notes_on_the_results": {"notes": ["Relaxed CeRu₄P₁₂: space group Im-3, 17 atoms in the primitive cell, 15.72 Å³ per atom, 5.69 g/cm³", "Neighbours: Ce has 12 P at 3.12 Å and 8 Ru at 3.51 Å. Ru has 6 P at 2.38 Å and 2 Ce at 3.51 Å [RuP₆ octahedron, angles 82 to 98°]. P has 2 P at 2.29 and 2.30 Å, 2 Ru at 2.38 Å and 1 Ce at 3.12 Å.", "Formation energy: −0.668 eV per atom, from fcc Ce (space group Fm-3m, antiferromagnetic in LAK), hcp Ru (space group P6_3/mmc) and black P (space group Cmce; measured enthalpies usually start from red P or else from white P, which lies higher).", "Magnetism: no moments survive from a start with parallel spins.", "Band gap (LAK): 0.45 eV, direct, at Γ. The conduction bands are as low at a point near k = (0.71, 0.29, 0.25), to within 0.01 eV. Here k is in the reciprocal axes of the conventional cell."]}, "run_times": {"this_calculation": ["VASP, LAK single point, 3 runs (17 atoms): from 4.1 min (3×3×3 k-mesh, spin-polarised, light settings) to 17 min (128 k-points) on 4 vCPUs (AMD EPYC), summing to 29 min.", "The learned potential PET-OMat, finite-difference Hessian to precondition DFT's relaxation (17 atoms): 10 s on 4 vCPUs (AMD EPYC).", "VASP, LAK relaxation (17 atoms, 32 k-points, 4 steps): 10 min on 4 vCPUs (AMD EPYC).", "VASP, LAK single point with band energies (17 atoms, 5×5×5 k-mesh, bands at 51 k-points): 14 min on 16 vCPUs (AMD EPYC).", "Together these used 6.3 vCPU-hours."]}}